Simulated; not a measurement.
{"formula": "HfTiZn2", "space_group": "Fm-3m", "property": "plasma frequency and Fermi velocity", "method": {"name": "r²SCAN", "program": "The DFT code and BoltzTraP2 26.3.1", "known_error": "In our tests on 28 metals, its plasma frequencies missed the measured ones by 13% in the median and were mostly too high, most of all in the magnets Fe and FeSn, at 1.7 and 2.6 times the measured."}, "notes": ["BoltzTraP2 interpolated the bands from 968 irreducible k-points. The sums over the Fermi surface are at 300 K, without spin–orbit coupling. The plasma frequency is Drude's, unscreened. All electrons are taken to have one mean free path λ, which isn't calculated. Correlations that make electrons heavier are left out.", "These are the figures of the magnetic order that is given, and can change much with that order."], "caution": "The crystal's structure or ground state is in some doubt; see the notes after the results.", "values": {"plasma_frequency_eV": 1.82, "rms_fermi_velocity_1e5_m_per_s": 3.18, "resistivity_times_mean_free_path_1e-16_ohm_m2": 49.7}, "structure": {"cell": {"a": 6.409}, "sites": [["Hf", "4a", 0, 0, 0], ["Ti", "4b", 0.5, 0.5, 0.5], ["Zn", "8c", 0.25, 0.25, 0.25]], "relaxed_in": "r²SCAN", "starting_structure": "a calculated one from the Materials Project"}, "ground_state": {"method": "r²SCAN", "program": "dft", "energy_above_hull_meV_per_atom": 31, "magnetic_order": "antiferromagnetic", "kind_of_order_is_decided_in_this_method": false}, "notes_on_the_results": {"notes": ["On their own k-mesh, these sums have 0.21 states per eV and atom at the Fermi level.", "The remaining notes are on the crystal's structure and ground state.", "The magnetic order is undecided, since the lowest states are too close to rank with confidence. Only some starts reach its moments, and DFT often gives such a metal moments that the real one lacks, so this one's may not be real."]}, "run_times": {"this_property": ["r²SCAN single point with band energies, 7 runs (8 atoms, 1,728 k-points, spin-polarised): from 12 s (bands at 63 k-points) to 33 s (bands at 160 k-points) on 16 vCPUs, summing to 3.0 min.", "BoltzTraP2, band interpolation and Boltzmann transport, 4 runs (8 atoms, 16 bands): from 5 s (63 irreducible k-points) to 16 s (968 irreducible k-points) on 4 vCPUs (Intel Xeon), summing to 32 s.", "Together these used 50 vCPU-minutes."]}}